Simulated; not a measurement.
{"formula": "C10H12Br4N2Pb", "space_group": "C2/m", "property": "surface energy and band edges", "of": {"face": "(1 1 0)", "termination": "PbBr2, with 2 H at 0.23 Å beneath it as cut"}, "method": {"name": "r²SCAN+rVV10 on a slab, with HSE06 for the band edges that are marked so", "program": "dft", "known_error": "In our tests on ten faces, ionisation energies were on average 0.4 eV off in HSE06 and 0.8 in r²SCAN, and up to 1.1 and 1.7 too low (MgO), and seven faces' affinities 0.3 and 0.4 eV off on average, and up to 0.9 and 1.2; the surface energy is untested."}, "notes": ["Layers, chains or molecules can stay where the learned potential left them, with forces under the limit, so the outer atoms' moves are unsure.", "The cut breaks 4.5 Pb–Br (3.03 to 3.05 Å) bonds per nm², for the two new faces together.", "The slab is bare and stoichiometric. A learned potential (PET-OMat) chose its cut and starting positions, from which r²SCAN+rVV10 relaxed it, with its middle held. A reconstruction may have been missed."], "caution": "The crystal's structure or ground state is in some doubt; see the notes after the results.", "values": {"surface_energy_J_per_m2": 0.25, "ionisation_energy_eV": 5.92, "electron_affinity_eV": 5.18, "ionisation_energy_hse06_eV": 6.17, "electron_affinity_hse06_eV": 4.92, "gap_at_face_eV": 0.74, "tensile_surface_stress_averaged_over_directions_N_per_m": -0.1, "outer_atoms_move_out_from_slab_middle_A": {"Br": {"least": -0.34, "greatest": -0.21}, "Pb": -0.2}}, "structure": {"cell": {"a": 9.33, "b": 27.819, "c": 6.011, "beta": 102.79}, "sites": [["N", "8j", 0.0896, 0.1531, 0.3546], ["H", "8j", 0.0021, 0.0443, 0.26], ["H", "8j", 0.0737, 0.316, 0.3543], ["H", "8j", 0.1644, 0.0457, 0.4781], ["H", "8j", 0.1564, 0.2395, 0.2111], ["H", "8j", 0.1566, 0.153, 0.2351], ["H", "8j", 0.164, 0.0729, 0.2112], ["Pb", "4g", 0, 0.4212, 0], ["C", "8j", 0.0428, 0.282, 0.4172], ["C", "8j", 0.0479, 0.1112, 0.4222], ["C", "8j", 0.0459, 0.1965, 0.4206], ["C", "8j", 0.0886, 0.2398, 0.3362], ["C", "8j", 0.098, 0.0662, 0.3362], ["Br", "4h", 0, 0.4145, 0.5], ["Br", "4i", 0.2668, 0, 0.9093], ["Br", "8j", 0.2346, 0.3444, 0.0455]], "relaxed_in": "r²SCAN+rVV10", "starting_structure": "a measured one from the Crystallography Open Database", "slab": {"atoms": 174, "thickness_A": 25.9, "surface_cell": {"a": 6.01, "b": 14.67, "gamma": 94.0}}}, "ground_state": {"method": "r²SCAN+rVV10", "program": "dft", "energy_above_hull_meV_per_atom": 160, "magnetic_order": "none"}, "notes_on_the_results": {"notes": ["The values leave out spin–orbit coupling, which takes the crystal's gap from 0.74 to 0.68 eV, and can move both band edges.", "The remaining notes are on the crystal's structure and ground state.", "Spin–orbit coupling narrows the gap in r²SCAN+rVV10 little, if at all. In our tests on such compounds of Pb, Bi or Po, that gap was typically 20 to 30% narrower than HSE06's, which may itself be too wide."]}, "run_times": {"this_property": ["The learned potential PET-OMat, first guess at the structure, which DFT may not use (58 atoms): 17 s on 4 vCPUs (Intel Xeon).", "The learned potential PET-OMat, screening and relaxations of candidate slabs, 4 runs: from 3.8 min (at most 128 atoms, 1 face) to 17 min (at most 200 atoms, 6 faces) on 16 vCPUs, summing to 38 min.", "r²SCAN+rVV10 relaxation in a fixed cell, 8 runs (cell with vacuum): from 45 s (58 atoms, 12 k-points, 7 steps) to 13 min (290 atoms, 4 k-points, 19 steps) on 16 vCPUs, summing to 29 min.", "r²SCAN+rVV10 single point, 15 runs: from 10 s (58 atoms, 48 k-points) to 4.5 min (290 atoms, 6 k-points, cell with vacuum) on 16 vCPUs, summing to 14 min.", "r²SCAN+rVV10 single point with band energies, 6 runs: from 6 s (58 atoms, 20 k-points, bands at 1 k-point) to 4.5 min (290 atoms, 6 k-points, bands at 14 k-points, cell with vacuum) on 16 vCPUs, summing to 8.6 min.", "HSE06 single point with band energies (58 atoms, 15 k-points, bands at 4 k-points): 48 s on 32 vCPUs (Intel Xeon).", "HSE06 single point, 4 runs (cell with vacuum): from 66 s (58 atoms, 6 k-points) to 14 min (174 atoms, 4 k-points) on 16 vCPUs (Intel Xeon), summing to 21 min.", "Together these used 30 vCPU-hours.", "These runs were for 4 cuts of its faces together."]}}